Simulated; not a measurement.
{"material": "amorphous SiO₂/largely crystalline HfO₂ with an oxide layer of 75% Dy and 25% Ti", "family": "dipole layers between amorphous silica and largely crystalline hafnia", "design": {"dopant": "Dy", "codopant": "Ti", "share": 25}, "added_cations_1e14_per_cm2": {"Dy": 5.44, "Ti": 1.81}, "method": "Learned potentials made this structure. NEP89 quenched the two films, and PET-MAD relaxed them, and then, with every mass set to 25 u, melted the middle of the stack at 5000 K, held it at 3200 K for 4.5 ps, cooled it to 1400 K in 9 ps and then to 100 K, and relaxed it. r²SCAN in our DFT code at 500 eV (PAW, Γ point, dipole correction) then relaxed it for up to 12 steps, towards 0.12 eV/Å. Atoms tagged 0 stayed where the potentials put them, and those tagged 2 moved as one body. The undoped stacks' and crystalline oxides' values were calculated beforehand in our DFT code, with the same PAW files. A threshold shift is the vacuum step of a blank, which is the same stack with a layer of HfO₂, less this stack's. The learned potential is poor for open 4f shells, so it melted Y in place of Dy, and only the DFT relaxation tells the two apart. There Dy is trivalent, with its 4f electrons held in the core, so their levels are left out of the gap.", "check_against_measurements": "This method missed its check: for six elements, differences between mean shifts were 0.32 V off, where 0.25 was allowed and predicting no change gives 0.44. That supports a large change's direction, and not its size. The other quantities are unchecked. Measured with Dy alone, in other stacks: about −0.25 V from a 1 nm cap, of which an unknown share reached the interface (Van Elshocht et al., Journal of Vacuum Science and Technology B 27, 209, 2009). Measured with Ti alone, in other stacks: about +0.25 V for 1 nm of its oxide (Maeng et al., Applied Physics Letters 96, 082905, 2010).", "limits": "There is no silicon channel, gate metal or fixed charge, and the layer was put at the interface by hand. The potentials have no explicit long-range electrostatics. PET-MAD's energies favour large dipoles more than r²SCAN's do, so it probably exaggerates differences between layers. The slab's free faces can set its gap. The melt's height is fixed by an assumed volume for each oxide, which the added thickness mostly repeats.", "note": "This is one small glass. Its step scatters from glass to glass by 0.6 to 1.2 V, depending on the layer, so only the mean of many is a prediction. A state's shares are as our DFT code divides it among the atoms, and another division would give other shares.", "caution": "Some of these results are doubtful; see the notes after them.", "zero_of_the_shifts": "The blank only adds HfO₂ to HfO₂, which should shift nothing, yet its vacuum step lies 0.26 ± 0.05 V from that of the stack with no layer, for an unknown cause. So the zero of these shifts is unsure by about that much, and those from the blank were mostly more negative than the measured ones. This layer's mean shift is negative from the blank and positive from the stack with no layer, so the calculation doesn't show which way it moves a threshold.", "threshold_shift_of_all_cells_V": {"mean": -0.188, "standard_error": 0.069, "cells": 127, "mean_from_the_stack_with_no_layer": 0.077}, "r2SCAN": {"vacuum_step_hafnia_less_silica_eV": -2.013, "slab_gap_eV": 3.248, "highest_filled_state_shares": {"O": 0.96, "Si": 0.03, "Hf": 0.0, "Dy": 0.01, "Ti": 0.0}, "lowest_empty_state_shares": {"O": 0.21, "Si": 0.0, "Hf": 0.06, "Dy": 0.01, "Ti": 0.72}, "threshold_shift_V": 1.047, "largest_force_left_eV_per_angstrom": 0.086, "dopants": {"Dy": {"effective_coordination_number": 5.28, "oxygen_bond_angstrom": 2.273, "share_of_its_oxygens_on_Si": 0.63, "share_of_its_oxygens_on_Hf": 0.37}, "Ti": {"effective_coordination_number": 4.15, "oxygen_bond_angstrom": 1.865, "share_of_its_oxygens_on_Si": 0.33, "share_of_its_oxygens_on_Hf": 0.44}}, "Si_O_Si_bridges": 40, "oxygens_on_one_Si": 17, "O_O_bonds": 0}, "HSE06_on_that_structure": {"vacuum_step_hafnia_less_silica_eV": -2.154, "slab_gap_eV": 4.569}, "structure_from_the_learned_potentials": {"cell_angstrom": [10.5, 10.5, 29.0], "elements": "O Si Si Si O O O Si O O O O O O O Si O O Si Si O O Si O O Si O O Si O Si O Si O Si O O O Si O O O O O Si Si O O O Si O O O O Si O O Si O O O O O Si O Si O Si Si Si O O O O Hf O O O Hf Hf O Hf O Hf Hf O O Hf O O O O Hf O O O O Hf Hf O O O Hf O O Hf O O O O Hf O Hf Hf O O Hf Hf Hf O O O O O O O O O Hf O O Hf Hf Hf Hf O O O O Hf O O O O O O O Dy Dy O O Dy O O Dy Dy O Ti O O O O O Ti Dy", "tags": "000101011001010100111011011100010111100000010000100101010111101011000101121212111112222212121112122222221121222112121211212212111121221211222111111111111111111111111", "positions_angstrom": [[7.743, 0.365, 5.469], [9.655, 6.299, 8.087], [7.18, 1.645, 6.344], [7.971, 7.802, 10.213], [1.966, 5.513, 5.671], [2.73, 3.925, 9.566], [10.245, 7.582, 7.302], [1.998, 9.243, 10.238], [0.663, 10.164, 10.567], [6.762, 8.245, 5.274], [7.498, 1.3, 7.922], [9.234, 1.332, 10.105], [8.402, 5.485, 7.437], [7.251, 8.468, 13.562], [0.429, 5.288, 8.009], [0.336, 2.926, 17.003], [3.124, 0.401, 6.695], [3.268, 7.054, 7.433], [1.937, 6.479, 11.761], [2.17, 3.477, 11.01], [6.886, 6.659, 10.626], [9.973, 4.476, 5.717], [5.161, 6.629, 11.15], [5.338, 8.175, 11.774], [5.882, 6.712, 7.262], [7.108, 6.264, 16.074], [7.377, 9.251, 9.778], [6.582, 1.074, 10.435], [1.796, 0.036, 7.565], [5.55, 1.588, 6.144], [4.544, 6.226, 8.02], [1.634, 7.687, 10.687], [3.195, 3.532, 8.112], [9.115, 6.956, 9.437], [8.007, 1.236, 11.187], [0.022, 1.396, 16.598], [6.374, 5.911, 14.702], [1.057, 1.199, 8.46], [6.973, 10.341, 8.471], [4.412, 6.795, 5.135], [4.245, 4.676, 7.637], [9.366, 8.758, 5.283], [4.045, 2.17, 8.22], [3.56, 6.458, 11.929], [7.913, 9.271, 5.863], [8.308, 4.665, 6.04], [7.144, 5.593, 5.236], [2.264, 9.379, 8.611], [7.946, 2.492, 12.252], [2.872, 6.86, 5.855], [5.365, 10.351, 8.113], [4.606, 6.456, 9.617], [7.734, 9.245, 7.512], [3.231, 9.95, 10.972], [6.051, 6.814, 5.65], [0.965, 2.391, 10.817], [7.751, 3.126, 6.014], [8.639, 9.074, 12.834], [9.412, 3.211, 17.798], [4.806, 8.151, 14.426], [1.506, 4.91, 11.489], [1.903, 3.441, 7.1], [1.352, 6.717, 13.243], [0.908, 4.65, 6.577], [8.701, 6.519, 15.76], [5.637, 8.852, 13.203], [0.64, 10.018, 6.594], [0.274, 8.526, 6.103], [4.538, 0.976, 7.262], [0.354, 1.155, 9.971], [1.712, 7.989, 5.465], [8.327, 10.49, 12.199], [2.554, 9.295, 15.951], [2.169, 5.86, 22.044], [5.246, 2.423, 19.536], [10.142, 2.365, 21.837], [3.65, 1.114, 19.651], [2.17, 9.361, 22.047], [2.175, 2.531, 19.82], [4.553, 6.208, 19.8], [8.952, 5.732, 18.956], [0.231, 5.85, 19.67], [6.229, 0.544, 20.134], [3.636, 9.36, 23.444], [6.3, 0.617, 22.342], [7.415, 2.368, 22.045], [4.887, 5.866, 21.86], [6.3, 7.614, 22.343], [7.67, 2.379, 15.439], [4.93, 0.614, 23.817], [9.14, 4.594, 13.758], [7.746, 4.117, 23.861], [8.408, 1.137, 17.227], [0.882, 4.047, 20.263], [6.848, 2.403, 18.048], [7.412, 9.366, 22.047], [9.889, 8.965, 13.798], [3.635, 2.359, 23.444], [8.892, 2.365, 23.425], [10.184, 7.615, 23.792], [7.744, 0.618, 23.86], [10.141, 5.864, 21.837], [3.634, 5.86, 23.442], [4.887, 9.365, 21.861], [8.71, 8.548, 18.672], [5.647, 2.912, 16.15], [2.487, 7.609, 23.861], [9.106, 0.535, 18.985], [2.488, 4.11, 23.86], [4.931, 7.611, 23.817], [1.056, 0.61, 22.325], [3.636, 3.873, 19.995], [2.064, 7.735, 17.095], [1.055, 4.11, 22.322], [1.227, 0.548, 20.25], [2.487, 0.609, 23.865], [7.794, 4.227, 18.583], [8.892, 5.864, 23.425], [2.959, 4.617, 17.043], [2.484, 6.235, 15.727], [10.186, 4.112, 23.793], [0.521, 7.704, 20.275], [10.183, 0.614, 23.793], [4.931, 4.113, 23.818], [4.546, 9.295, 18.406], [4.888, 2.367, 21.861], [1.579, 9.228, 18.559], [6.088, 7.527, 20.053], [10.302, 9.595, 19.665], [3.271, 7.595, 20.152], [2.17, 2.358, 22.046], [6.519, 9.374, 19.051], [1.055, 7.611, 22.322], [8.891, 9.364, 23.425], [3.112, 9.575, 19.826], [7.414, 5.865, 22.045], [4.213, 4.208, 15.444], [4.465, 3.189, 17.774], [7.745, 7.614, 23.859], [6.3, 4.116, 22.343], [10.14, 9.364, 21.837], [6.838, 4.951, 17.029], [6.873, 7.684, 16.854], [6.369, 4.151, 20.066], [6.762, 10.335, 17.34], [4.085, 6.066, 17.874], [0.821, 4.043, 15.943], [4.791, 9.773, 16.056], [4.573, 0.973, 11.495], [1.715, 2.938, 17.91], [10.13, 1.617, 13.996], [7.633, 6.014, 12.825], [3.354, 2.77, 11.838], [0.2, 7.828, 16.477], [4.176, 6.007, 14.07], [0.452, 10.282, 15.083], [9.021, 9.887, 16.202], [8.798, 2.73, 13.876], [1.474, 5.886, 18.127], [4.772, 1.316, 15.694], [8.774, 7.913, 11.678], [5.642, 5.502, 12.297], [5.363, 10.419, 13.255], [8.81, 8.224, 16.862], [0.238, 5.911, 14.872]]}, "structure_after_r2SCAN": {"cell_angstrom": [10.5, 10.5, 29.0], "elements": "O Si Si Si O O O Si O O O O O O O Si O O Si Si O O Si O O Si O O Si O Si O Si O Si O O O Si O O O O O Si Si O O O Si O O O O Si O O Si O O O O O Si O Si O Si Si Si O O O O Hf O O O Hf Hf O Hf O Hf Hf O O Hf O O O O Hf O O O O Hf Hf O O O Hf O O Hf O O O O Hf O Hf Hf O O Hf Hf Hf O O O O O O O O O Hf O O Hf Hf Hf Hf O O O O Hf O O O O O O O Dy Dy O O Dy O O Dy Dy O Ti O O O O O Ti Dy", "tags": "000101011001010100111011011100010111100000010000100101010111101011000101121212111112222212121112122222221121222112121211212212111121221211222111111111111111111111111", "positions_angstrom": [[7.743, 0.365, 5.469], [9.655, 6.299, 8.087], [7.18, 1.645, 6.344], [8.038, 7.96, 10.21], [1.966, 5.513, 5.671], [2.741, 3.951, 9.563], [10.245, 7.582, 7.302], [2.033, 9.335, 10.235], [0.689, 10.248, 10.575], [6.762, 8.245, 5.274], [7.498, 1.3, 7.922], [9.231, 1.43, 10.041], [8.402, 5.485, 7.437], [7.305, 8.792, 13.511], [0.429, 5.288, 8.009], [0.26, 3.605, 16.872], [3.124, 0.401, 6.695], [3.268, 7.054, 7.433], [1.986, 6.527, 11.632], [2.104, 3.573, 10.997], [6.883, 6.937, 10.686], [9.973, 4.476, 5.717], [5.193, 6.617, 11.152], [5.214, 8.078, 12.112], [5.882, 6.712, 7.262], [7.082, 6.927, 15.969], [7.416, 9.419, 9.812], [6.584, 1.313, 10.532], [1.796, 0.036, 7.565], [5.55, 1.588, 6.144], [4.544, 6.226, 8.02], [1.678, 7.773, 10.634], [3.195, 3.532, 8.112], [9.096, 7.015, 9.425], [8.046, 1.49, 11.175], [-0.021, 2.033, 16.574], [6.325, 6.391, 14.658], [1.057, 1.199, 8.46], [6.973, 10.341, 8.471], [4.412, 6.795, 5.135], [4.245, 4.676, 7.637], [9.366, 8.758, 5.283], [4.045, 2.17, 8.22], [3.589, 6.347, 11.75], [7.913, 9.271, 5.863], [8.308, 4.665, 6.04], [7.144, 5.593, 5.236], [2.264, 9.379, 8.611], [8.089, 2.831, 12.133], [2.872, 6.86, 5.855], [5.365, 10.351, 8.113], [4.709, 6.497, 9.591], [7.734, 9.245, 7.512], [3.276, 10.048, 10.953], [6.051, 6.814, 5.65], [0.918, 2.481, 10.777], [7.751, 3.126, 6.014], [8.722, 9.347, 12.804], [9.329, 3.884, 17.659], [4.844, 8.648, 14.597], [1.4, 5.02, 11.389], [1.903, 3.441, 7.1], [1.626, 6.9, 13.16], [0.908, 4.65, 6.577], [8.692, 7.098, 15.682], [5.671, 9.115, 13.272], [0.64, 10.018, 6.594], [0.274, 8.526, 6.103], [4.538, 0.976, 7.262], [0.344, 1.221, 9.95], [1.712, 7.989, 5.465], [8.438, 10.794, 12.233], [2.551, 10.004, 15.855], [1.976, 6.796, 21.877], [5.086, 3.276, 19.359], [9.949, 3.301, 21.67], [3.472, 1.988, 19.572], [1.977, 10.296, 21.88], [2.003, 3.399, 19.705], [4.565, 7.082, 19.596], [8.814, 6.469, 18.834], [0.08, 6.745, 19.513], [6.054, 1.445, 19.992], [3.442, 10.295, 23.277], [6.107, 1.552, 22.176], [7.222, 3.303, 21.878], [4.694, 6.801, 21.693], [6.107, 8.55, 22.176], [7.663, 3.03, 15.307], [4.737, 1.549, 23.65], [9.204, 5.08, 13.657], [7.552, 5.052, 23.694], [8.309, 1.881, 16.993], [0.738, 4.96, 20.109], [6.734, 3.159, 17.886], [7.219, 10.302, 21.881], [9.952, 9.203, 13.814], [3.442, 3.295, 23.278], [8.699, 3.3, 23.258], [9.991, 8.551, 23.625], [7.551, 1.553, 23.693], [9.948, 6.8, 21.67], [3.441, 6.795, 23.275], [4.694, 10.301, 21.694], [8.76, 9.224, 18.479], [5.578, 3.716, 15.967], [2.294, 8.545, 23.694], [8.646, 1.103, 18.903], [2.294, 5.045, 23.693], [4.738, 8.547, 23.651], [0.862, 1.546, 22.158], [3.493, 4.765, 19.729], [2.122, 8.472, 17.064], [0.862, 5.045, 22.156], [0.865, 1.594, 20.072], [2.294, 1.545, 23.698], [7.733, 4.911, 18.501], [8.699, 6.799, 23.258], [2.842, 5.365, 16.956], [2.377, 6.988, 15.646], [9.992, 5.047, 23.626], [0.417, 8.609, 20.11], [9.99, 1.55, 23.626], [4.738, 5.049, 23.652], [4.584, 10.139, 18.232], [4.695, 3.302, 21.695], [1.634, 10.125, 18.493], [6.033, 8.493, 19.922], [10.276, 10.459, 19.48], [3.224, 8.401, 19.964], [1.977, 3.294, 21.88], [6.722, 10.332, 18.944], [0.862, 8.546, 22.156], [8.698, 10.3, 23.258], [3.283, 10.395, 19.648], [7.221, 6.801, 21.879], [4.032, 4.93, 15.333], [4.366, 3.947, 17.581], [7.552, 8.55, 23.692], [6.107, 5.051, 22.176], [9.947, 10.3, 21.67], [6.755, 5.696, 17.014], [6.887, 8.394, 16.652], [6.212, 5.014, 19.911], [6.696, 11.09, 17.144], [3.917, 6.959, 17.713], [0.735, 4.74, 15.828], [4.792, 10.507, 15.905], [4.546, 1.199, 11.417], [1.624, 3.689, 17.782], [10.168, 2.108, 13.967], [7.584, 6.34, 12.833], [3.247, 2.884, 11.884], [0.215, 8.627, 16.405], [3.999, 6.647, 13.963], [0.436, 10.8, 15.053], [8.936, 10.59, 16.037], [8.862, 3.238, 13.747], [1.336, 6.673, 17.999], [4.829, 2.078, 15.48], [8.858, 8.17, 11.651], [5.735, 5.501, 12.247], [5.379, 10.679, 13.159], [8.805, 8.897, 16.691], [0.239, 6.633, 14.78]]}, "notes_on_the_results": {"known_limit": "Where our DFT code holds a lanthanide's 4f shell in the core, it uses pslibrary's PAW files with an added f projector. That projector was set by agreement with VASP, so a repeat in VASP isn't wholly independent. "}, "run_times": ["melt and quench of 2 cells with the learned potential PET-MAD, 64 runs (165 atoms): 1,990 to 5,839 s each on 4 vCPUs (AMD EPYC, Intel Xeon).", "r²SCAN relaxation in our DFT code, 128 runs (165 atoms): 114 to 1,464 s each on 16 vCPUs (AMD EPYC, Intel Xeon).", "HSE06 single point in our DFT code, 4 runs (165 atoms): 517 to 882 s each on 16 vCPUs (AMD EPYC)."]}